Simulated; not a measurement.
{"formula": "Li2UN2", "space_group": "P-3m1", "property": "phonon spectrum", "method": {"name": "harmonic phonons by finite displacements in r²SCAN", "program": "The DFT code for the forces and phonopy 4.13 for the interpolation, with our own scripts for the force constants and sums", "known_error": "Our tests against measurement had no spectrum whose electrons changed their state."}, "notes": ["The vibrations are calculated without spin–orbit coupling, which can shift them with such heavy atoms.", "The remaining notes are on the crystal's structure and ground state.", "A partly filled 5f shell has several states in r²SCAN, and a calculation can end in one that is up to 0.1 eV per atom above the lowest, with another gap and another ranking of the magnetic orders. In our tests, r²SCAN's volumes for metals with moments on uranium ran from 4% too small to 7% too large. In our tests against measurement, r²SCAN bound U₂N₃ too strongly, by 0.12 to 0.15 eV per atom, though it had UN's formation energy right.", "DFT can miss strong correlation in the 5f bands of uranium, so the real states at the Fermi level may be quite different.", "r²SCAN can give a metal moments that are too large, or that the real one lacks, and can choose the wrong order."], "caution": "Some of these results are doubtful; see the notes after them.", "values": {"has_imaginary_modes": null, "highest_frequency_cm-1": null, "mean_frequency_cm-1": null, "zero_point_energy_meV_per_atom": null, "vibrational_entropy_J_per_K_mol_atoms": null, "isochoric_heat_capacity_J_per_K_mol_atoms": null}, "structure": {"cell": {"a": 3.507, "c": 5.509}, "sites": [["Li", "2d", "1/3", "2/3", 0.3959], ["U", "1a", 0, 0, 0], ["N", "2d", "1/3", "2/3", 0.772]], "relaxed_in": "r²SCAN", "starting_structure": "a calculated one from the Materials Project"}, "ground_state": {"method": "r²SCAN", "program": "dft", "energy_above_hull_meV_per_atom": 42, "magnetic_order": "antiferromagnetic", "kind_of_order_is_decided_in_this_method": false}, "notes_on_the_results": {"notes": ["The spectrum isn't settled, since shifts of the atoms by about 0.003 Å changed the energy or the moments by more than harmonic forces allow.", "So the following numbers, which the forces give all the same, don't count as values. They may be far off, and show neither that the crystal is stable nor that it would distort. They were found by frozen waves at 4 distinct wavevectors, interpolated by phonopy from a superlattice that is at least 7 Å across. The lowest mode is 436i cm⁻¹ at L.", "At Γ the optical modes are at 219 (×2), 292 (×2), 343 (×2), 398, 439 (×2), 484, 498 and 538 cm⁻¹. The whole spectrum's top is 539 cm⁻¹.", "On the zone's boundary, where a wave doubles the cell, the lowest mode at each point is 436i cm⁻¹ at L, 386i cm⁻¹ at M and 59 cm⁻¹ at A.", "With every imaginary mode, which is 10.2% of all, taken as a real one of the same size, the sums over the zone give a mean frequency of 314 cm⁻¹, a zero-point energy of 58.3 meV per atom, and at 298 K an entropy of 21.3 and a heat capacity of 20.2 J/(K·mol of atoms). The lowest gap in the spectrum runs from 398 to 439 cm⁻¹.", "The remaining notes are on the crystal's structure and ground state.", "The crystal's relaxation began in space group P-3 with 15 atoms in the primitive cell, and ended within 0.03 Å of the higher symmetry of space group P-3m1.", "The ground state's moments on uranium are the spins alone, without the orbital moments that spin–orbit coupling brings. The real moments on uranium, and their order, may be quite different, and in many such metals they vanish.", "The magnetic order is undecided, since the lowest states are too close to rank with confidence."]}, "run_times": {"this_property": ["r²SCAN single point, 10 runs (10 atoms, 960 k-points, spin-polarised): 26 s to 13 min each on 16 vCPUs (AMD EPYC), summing to 85 min.", "r²SCAN single point, 12 runs (20 atoms, 480 k-points, spin-polarised): 10 to 20 min each on 32 vCPUs (AMD EPYC), summing to 3.0 h.", "r²SCAN single point, with its SCF unconverged, 19 runs (20 atoms, 480 k-points, spin-polarised): 10 to 30 min each on 16 vCPUs (AMD EPYC), summing to 5.3 h.", "phonopy, phonon spectrum and thermal properties from given force constants (5 atoms): 2 s on 4 vCPUs (AMD EPYC).", "Together these used 202 vCPU-hours."]}}